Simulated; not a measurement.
{"formula": "AuGa", "space_group": "Pnma", "property": "Mössbauer parameters", "of": {"nucleus": "197Au"}, "method": {"name": "r²SCAN", "program": "dft", "known_error": "Those of linear gold(I) were 11 to 38% too small, and those of square-planar gold(III) up to 1.9 mm/s off, most of all where the measured one is near zero."}, "notes": ["Spin–orbit coupling is left out, which can move the gradients at and beside Au. In our tests it moved some heavy elements' by next to nothing, and Bi's in Bi₂Se₃ by over half.", "The line was fitted to shifts from −1.47 to +2.45 mm/s, so one outside that range may be further off."], "values": {"sites": {"Au": {"isomer_shift_mm_per_s": null, "quadrupole_splitting_mm_per_s": -1.09, "Vzz_1e21_V_per_m2": -9.45, "asymmetry": 0.75, "Vzz_axis": "along c"}}}, "structure": {"cell": {"a": 6.117, "b": 3.658, "c": 6.344}, "sites": [["Au", "4c", 0.0047, 0.25, 0.1883], ["Ga", "4c", 0.1789, 0.25, 0.5761]], "relaxed_in": "r²SCAN", "starting_structure": "a guess, made by putting other elements into another crystal's structure, and relaxing or resizing it with learned potentials"}, "ground_state": {"method": "r²SCAN", "program": "dft", "energy_above_hull_meV_per_atom": 0, "magnetic_order": "none"}, "notes_on_the_results": {"notes": ["The parameters are for atoms at rest. Velocities are for the γ ray of 77.3 keV. The splitting has the sign of eQVzz, for the ground level's tabulated quadrupole moment Q of +547 mb (Stone, IAEA, INDC(NDS)-0833, 2021).", "At Au the isomer shift comes out as +2.58 mm/s.", "By Löwdin's projections in the DFT code, Au's d orbitals hold 9.57 electrons, and dxy + dx²−y² − (dxz + dyz)/2 − dz² is +0.02, with z along the axis of Vzz. These counts move charge from anions to cations, so they compare only between sites with like neighbours, and to about 0.03 electron. A positive imbalance makes Vzz more positive, but uneven p orbitals, which aren't counted, often outweigh it.", "The isomer shift is against a source in Pt, from the density at the nucleus by a straight line that is fitted to the measured shifts of 12 sites. It misses those by nearly a fifth of their range, so the shift isn't given as a value.", "The remaining notes are on the crystal's structure and ground state.", "The crystal's relaxation began in space group P2_1/m with 8 atoms in the primitive cell, and ended within 0.03 Å of the higher symmetry of space group Pnma."]}, "run_times": {"this_property": ["r²SCAN single point with electric field gradients (8 atoms, 2,904 k-points): 2.2 min on 4 vCPUs (Intel Xeon).", "r²SCAN single point with electric field gradients on a coarser k-mesh as a check (8 atoms, 1,344 k-points): 29 s on 4 vCPUs (Intel Xeon).", "r²SCAN single point (8 atoms, 600 k-points): 34 s on 4 vCPUs (AMD EPYC).", "Together these used 13 vCPU-minutes."]}}